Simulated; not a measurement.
{"formula": "MgSiO3", "space_group": "C2/c", "property": "point defect", "of": {"defect": "Ce on Mg's site", "site": ["Mg", "4e", 0, 0.7286, 0.25]}, "method": {"name": "r²SCAN supercell at one k-point, searched from several starting structures in PBEsol, relaxed in VASP, given its energies by single points in our DFT code, corrected for its size, and set against HSE06's band edges", "program": "VASP 6.6.1 for the supercells' structures, with our DFT code for their energies, our DFT code for the band edges and the permittivity, and pydefect 0.10.1 for the correction", "known_error": "Levels of a 4f shell weren't checked against measurement, but in r²SCAN Eu's lay 1.1 and 2.9 eV nearer the valence band, in two crystals, than an empirical model of spectra puts them; formation energies were 0.5 eV off for Schottky and Frenkel pairs, nearly all in halides, and a like calculation of neutral oxygen vacancies was 0.8 eV off. All those tests but the oxygen vacancies' had VASP's energies for the supercells, and not our DFT code's. The cells weren't relaxed again in our DFT code, which would usually change the energies only slightly. A capture's relaxation and emission peak are more sensitive to that."}, "notes": ["Those differ slightly, which adds to the error of any difference between the runs, and can by itself fail a check.", "The remaining notes are on the crystal's structure and ground state.", "A real form can lie above another if it is made at high pressure or temperature. DFT can also misrank two forms, as r²SCAN puts rutile above anatase, and hcp Co above bcc.", "The gap in r²SCAN is typically 20 to 30% too narrow, by our tests."], "caution": "Some of these results are doubtful; see the notes after them.", "values": {"host_band_gap_eV": 6.64, "stable_charges": [2, 1, -1, -3], "transition_levels": [{"charges": "+2/+1", "above_valence_band_eV": 2.07, "below_conduction_band_eV": 4.57}, {"charges": "+1/-1", "above_valence_band_eV": 6.05, "below_conduction_band_eV": 0.59}, {"charges": "-1/-3", "above_valence_band_eV": 6.38, "below_conduction_band_eV": 0.26}], "formation_energy_with_fermi_level_at_valence_band_top_eV": {"+2": -4.65, "+1": -2.59, "0": 3.87, "-1": 9.5, "-3": null}, "formation_energy_with_fermi_level_in_mid_gap_eV": 0.73, "growth_for_these_energies": {"favours_the_defect": "most", "chemical_potentials_from_elements_at_0_K_eV": {"Ce": -3.08, "Mg": -1.71}, "in_equilibrium_with": ["elemental Si", "solid SiO₂ from the Materials Project", "solid Mg₂SiO₄ from the Materials Project", "solid Ce₂Si₂O₇"]}, "unpaired_electrons": {"+2": 0, "+1": 1, "-1": 1, "-3": 1}, "capture_of_a_carrier": {"charge_before": 2, "captures": "electron", "zero_phonon_line_eV": 4.57, "relaxation_energy_eV": 0.98, "mean_phonon_energy_meV": 92, "huang_rhys_factor": 10.7, "classical_barrier_to_nonradiative_capture_eV": 3.29, "emission_peak_if_radiative_eV": 3.59, "emission_width_at_300_K_eV": 0.73}}, "structure": {"cell": {"a": 9.39, "b": 8.818, "c": 4.993, "beta": 102.45}, "sites": [["Mg", "4e", 0, 0.0958, 0.25], ["Mg", "4e", 0, 0.7286, 0.25], ["Si", "8f", 0.2017, 0.4095, 0.2853], ["O", "8f", 0.1211, 0.2656, 0.1322], ["O", "8f", 0.1218, 0.0916, 0.6408], ["O", "8f", 0.1469, 0.4419, 0.5785]], "relaxed_in": "r²SCAN", "starting_structure": "a calculated one from the Materials Project"}, "ground_state": {"method": "r²SCAN", "program": "our DFT code", "energy_above_hull_meV_per_atom": 9, "magnetic_order": "none"}, "notes_on_the_results": {"notes": ["Charges from +2 to −4 were calculated, in a supercell of 80 atoms whose images lie 9.6 Å apart. There, at one mean-value k-point, away from Γ, VASP relaxed 31 defect structures with PBEsol, and then, with r²SCAN, the best at each charge that the defect held. A relaxation stops, often at its first step in the second functional, once it is predicted to gain under 4 meV more in the first or 8 meV in the second, and that gain is counted. One that runs out of steps may have up to 50 meV left. The size correction (after Kumagai and Oba) uses a static permittivity of 6.1 to 8.3 by axis. Of two sites it is on the one that is lowest at a charge of +2, by 0.66 eV in PBEsol. Its other charges were started only there, and on another site its levels may differ.", "Aligned by the mean electrostatic potential, HSE06's valence-band top lies 0.88 eV below r²SCAN's, and its conduction-band bottom 0.20 eV above r²SCAN's, whose gap is 5.55 eV with the supercell's settings. Unless it is said below, a deep level stays put while those edges move, so its depth changes by that edge's shift.", "The formation energies and levels are from single points in our DFT code with r²SCAN, at the same k-point, on the structures that VASP relaxed: the perfect cell's and the defect's at charges of +2, +1, 0, −1, −2, −3 and −4. The elements' energies are our DFT code's too, as the chemical potentials are. The structures, the spins, the orbitals that decide which states count and the relaxation that follows a capture are VASP's. So are r²SCAN's own gap and band edges above.", "The level (+1/−1) takes more than one electron at once (negative U), and there the charge 0 lies 0.41 eV higher. The level (−1/−3) takes more than one electron at once (negative U), and there the charge −2 lies 1.02 eV higher.", "At a charge of +2, it has 6 O at 2.18 to 2.33 Å, where Mg had 6 O at 2.00 to 2.33 Å. At a charge of +1, with one unpaired electron and 98% of the atoms' spin on one Ce, it has 8 O at 2.29 to 2.78 Å, where Mg had 6 O at 2.00 to 2.33 Å, and lies 0.3 Å off the site. At a charge of −1, with one unpaired electron and 97% of the atoms' spin on one Ce, it has 6 O at 2.27 to 2.50 Å, where Mg had 6 O at 2.00 to 2.33 Å, and lies 0.3 Å off the site. At a charge of −3, with one unpaired electron and 97% of the atoms' spin on one Ce, it has 7 O at 2.31 to 2.64 Å, where Mg had 6 O at 2.00 to 2.33 Å, and lies 0.3 Å off the site, and one Si atom has moved 0.9 Å towards the defect's site.", "These energies put the crystal 2 meV per atom above its competing phases of other formulas, which is within the functional's error, so it is taken as level with them, which narrows the chemical potentials' range or fixes them.", "At a charge of +2 the defect can capture an electron from the conduction-band bottom, which frees 4.57 eV. The atoms then move, by 1.1 amu^½ Å in mass-weighted distance, and give 0.98 eV to phonons, so the emission peaks at 3.59 eV. Of that relaxation, 0.46 eV is the correction for the cell's size, mostly for the ions' polarisation beyond it. The motion and its forces are only those within the cell. By the forces that set off that motion, the phonons' mean energy is 92 meV, and so the Huang–Rhys factor is 11. That makes the band 0.71 eV wide at half its height in the cold, and 0.73 eV at 300 K. The two states' parabolas cross 3.3 eV up, which is the classical barrier to capture without light. Any error in HSE06's gap passes into these energies. Stiff modes rule the phonons' mean energy, so the Huang–Rhys factor is a lower bound. This isn't the light of a transition within Ce's own d or f shells, which wasn't calculated. In our tests in GaN, this method's emission peaks were 0.15 to 0.9 eV too low.", "Where Ce has a partly filled d or f shell, its levels are less sure, since r²SCAN misplaces such a shell. Spin–orbit coupling is left out, though it is strong in the f shell of Ce. That near the conduction-band bottom, and at so high a charge, (−1/−3) may not lie in the gap at all, given the error of the correction for the cell's size.", "O₂ is taken as no richer than at 1000 K and 1 bar, and all else is at 0 K. With the Fermi level less than 2.59 eV above the valence-band top its energy is below zero, so it would form until it had pushed the Fermi level back.", "The size correction reaches 1.8 eV, so the energy at a charge of +2 is less sure. Only the nearest neighbours are listed, so longer bonds may be left out. HSE06 often makes so wide a gap too narrow, by a few tenths of an eV or, in the widest, by over 2 eV, so levels may lie further from one edge or both than is given, and one just inside the true gap may be missed. The edges' error also passes into the formation energies of charged states, and of those with a shallow or localised carrier.", "At one or more charges, the potentials at the distant atoms, on which the correction for the supercell's size is aligned, disagree among themselves. So that correction is unusually uncertain there, and the values that it's likeliest to spoil aren't given.", "The remaining notes are on the crystal's structure and ground state.", "The crystal lies 9 meV per atom above another structure of this formula, a measured one (COD 1548551) in space group P2_1/c."]}, "run_times": {"this_property": ["Our DFT code, r²SCAN single point (20 atoms, 48 k-points): 9 s on 4 vCPUs (AMD EPYC).", "Our DFT code, HSE06 single point with band energies (20 atoms, 36 k-points, bands at 1 k-point): 38 s on 16 vCPUs (AMD EPYC).", "Our DFT code, r²SCAN single point with band energies (20 atoms, 90 k-points, bands at 4 k-points): 12 s on 4 vCPUs (AMD EPYC).", "Our DFT code, r²SCAN DFPT Γ-point phonons, permittivity and Born charges with their ground state (20 atoms, 48 k-points, further k-points of its own for the field's response): 43 s on 16 vCPUs (AMD EPYC).", "pydefect, finite-size charge corrections, 34 runs: 2 to 4 s each on 4 vCPUs, summing to 84 s.", "Our DFT code, r²SCAN single point, 8 runs (80 atoms, 1 k-point): from 27 s to 22 min (spin-polarised) on 4 vCPUs (Intel Xeon), summing to 58 min.", "Its runs, timed or not, include those on the perfect crystal, and any on an element, but not those behind its hull of competing phases."]}}